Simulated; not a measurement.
{"formula": "Er3Cu4Si4", "space_group": "Immm", "property": "orbital make-up of the electronic states", "method": {"name": "r²SCAN, with Löwdin's projections of the states", "program": "our DFT code", "known_error": "In our tests on 61 crystals, our DFT code and VASP agreed within 0.05 eV on a centre and 1 point on a share nine times in ten, but another choice of orbitals often changes a share by 10 to 60% of itself, and typically moves a centre by 0.1 eV, or by 0.3 for an early metal's d and 0.7 for a metal's p."}, "notes": ["Our DFT code projects the states on free atoms' orbitals, made orthogonal by Löwdin's method, and our own script averages over energy, so counts and shares are approximate.", "A shell's centre is the mean energy of the middle 80% of its filled states, over all its element's atoms, and its marks are the means around their 10% and 90% points. Its count includes its share of the bonds, so a formally empty shell has one too.", "Energies are from the Fermi level, and states are counted down to −12 eV, or −17 for Er 5d and Si 3p. A shell may have gaps between its marks, so its centre is a mean and needn't be a level. Weight in a distant band can pull a mark far out, and the centre too.", "Densities of states are of both spins, and are converged to about 5%, except beside narrow peaks and in dips. Those at the Fermi level are averaged over about 0.1 eV, so beside a steep edge they take in its tail.", "The rest of the states lies in shells that aren't named, such as most elements' outer s, or in no orbital, as between the atoms. Most metals' empty p shells aren't projected on, so their neighbours' counts and shares take in part of that weight.", "The d shell of Er is wide enough to take in part of the neighbours' states, so its weight in the filled states and at the Fermi level can be too high.", "The remaining notes are on the crystal's structure and ground state.", "Er is calculated as trivalent, with its 4f electrons held in the core, so their moment and levels are left out. Its PAW file is pslibrary's, regenerated with an added f projector that was set by agreement with VASP."], "structure": {"cell": {"a": 4.085, "b": 6.479, "c": 13.521}, "sites": [["Er", "2a", 0, 0, 0], ["Er", "4j", 0.5, 0, 0.3703], ["Cu", "8l", 0, 0.3091, 0.3307], ["Si", "4h", 0, 0.1853, 0.5], ["Si", "4i", 0, 0, 0.2161]], "relaxed_in": "r²SCAN", "starting_structure": "a calculated one from the Materials Project"}, "values": {"filled_shells": {"Er 5d": {"electrons_per_atom": 2.4, "centre_eV": -2.89, "lower_mark_eV": -7.8, "upper_mark_eV": -0.5}, "Cu 3d": {"electrons_per_atom": 9.7, "centre_eV": -3.54, "lower_mark_eV": -4.5, "upper_mark_eV": -2.3}, "Si 3p": {"electrons_per_atom": 3.3, "centre_eV": -3.06, "lower_mark_eV": -5.9, "upper_mark_eV": -0.9}}, "states_at_the_fermi_level_per_eV_per_atom": 0.2, "mean_states_per_eV_per_atom_in_ranges_from_the_fermi_level": {"−1.5 to 0 eV": 0.48, "−0.3 to 0 eV": 0.25, "0 to 0.3 eV": 0.15, "0 to 1.5 eV": 0.24}, "shares_at_the_fermi_level_percent": {"Er 5d": 45, "Si 3p": 30, "Cu 3d": 15, "the rest": 10}, "states_at_the_fermi_level_per_eV_per_atom_of_its_element": {"Er 5d": 0.33, "Cu 3d": 0.084, "Si 3p": 0.16}}, "ground_state": {"method": "r²SCAN", "program": "our DFT code", "energy_above_hull_meV_per_atom": 0, "magnetic_order_without_4f_moments": "none"}, "notes_on_the_results": {"notes": ["Within 1.5 eV of the Fermi level the density of states, per eV and atom and averaged over about 0.1 eV, is highest (0.74) at the lower end of that range. Within 1.5 eV of the Fermi level it is lowest (0.14) at +0.25 eV."]}, "run_times": {"this_property": ["Our DFT code, r²SCAN single point with density of states (11 atoms, 9×9×9 k-mesh, 17×17×17 k-mesh for the density of states): 56 s on 16 vCPUs (AMD EPYC)."]}}